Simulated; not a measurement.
{"formula": "Bi6CoO8(SO4)2", "space_group": "C2", "property": "relaxed structure and formation energy", "method": {"name": "r²SCAN+U (U = 2.3 eV on Co)", "program": "dft", "known_error": "On oxides and halides with a U in our tests, it missed measured formation enthalpies by 0.03 eV per atom and volumes by 1% on average."}, "notes": ["The values with spin–orbit coupling rest on a further run, with no atom moved and the spins started along c. All the others leave it out. In our tests on four compounds of Pb, formation energies lay 0.12 eV per atom below measured enthalpies on average without the coupling, and 0.03 below with it.", "The hull is built from a list of measured and predicted phases of these elements, in the same method. Most of those were relaxed by a learned potential and then loosely by DFT, which in a few left the potential's cell as it was.", "The energies of the metals with a U, and of O₂, F₂ and Cl₂, each have a shift that is fitted to measured formation enthalpies.", "A label such as Bi1 counts that element's sites, in the structure's order.", "Our list of phases has no other structure of this formula, so none was compared.", "In our tests on oxides, the gap in r²SCAN with a U missed measured ones by 0.5 eV on average, and was about as often too wide as too narrow.", "With spin–orbit coupling a gap in r²SCAN+U is usually too narrow, so it needn't be nearer the real one than the gap without.", "r²SCAN+U can choose the wrong magnetic order, or give one to a crystal that really has none."], "caution": "Some of these results are doubtful; see the notes after them.", "values": {"formation_energy_eV_per_atom": -1.533, "energy_above_hull_meV_per_atom": 0, "band_gap_eV": 2.8, "gap_is_direct": false, "least_direct_gap_eV": 2.86, "density_g_per_cm3": 7.48, "volume_Å3_per_atom": 14.5, "magnetic_order": "ferromagnetic", "kind_of_order_is_decided_in_this_method": false, "net_moment_μB_per_formula_unit": 3.0, "formation_energy_with_spin_orbit_eV_per_atom": -1.425, "band_gap_with_spin_orbit_eV": 2.49, "dimensions_of_bonding": 3, "is_polar": true, "nearest_neighbours_Å": {"S–O": 1.46, "Co–O": 1.92, "Bi–O": 2.12}, "neighbours": {"Bi1": "6 O (5 at 2.20 to 2.50 and 1 at 2.94 Å) [2 more O at 3.05 to 3.12 Å]", "Bi2": "6 O (4 at 2.19 to 2.29 and 2 at 2.97 to 2.98 Å) [2 more O at 3.11 Å]", "Bi3": "7 O (3 at 2.12 to 2.22 and 4 at 2.56 to 2.96 Å) [1 more O at 3.31 Å]", "Co": "6 O (2 at 1.92, 2 at 2.07 and 2 at 2.64 Å) [CoO₆ octahedron, uneven bonds, angles 73 to 110°]", "S": "4 O (1 at 1.46, 2 at 1.49 and 1 at 1.50 Å)", "O1": "4 Bi (2 at 2.20 and 2 at 2.50 Å, the nearest two 108° apart)", "O2": "4 Bi (2 at 2.27 and 2 at 2.40 Å)", "O3": "1 S at 1.49 Å and 4 Bi at 2.96 to 3.12 Å", "O4": "1 Co at 1.92 Å and 2 Bi at 2.12 and 2.31 Å", "O5": "1 S at 1.50 Å, 1 Co at 2.07 Å (S–O–Co 151°) and 1 Bi at 2.98 Å", "O6": "1 S at 1.49 Å, 1 Bi at 2.56 Å and 1 Co at 2.64 Å", "O7 and O8": "4 Bi (3 at 2.16 to 2.29 and 1 at 2.86 to 2.88 Å)", "O9": "1 S at 1.46 Å and 1 Bi at 2.94 Å (S–O–Bi 167°)"}, "shortest_distances_of_other_pairs_Å": {"Bi–Bi": 3.45, "Bi–Co": 3.53}, "lowest_mixture_of_other_formulas": [{"formula": "Bi2CoO3(SO4)", "space_group": "Pbca", "share_of_atoms": 0.44, "formation_energy_eV_per_atom": -1.529}, {"formula": "Bi2O2(SO4)", "space_group": "C2/c", "share_of_atoms": 0.3, "formation_energy_eV_per_atom": -1.578, "structure_is_from": "OQMD"}, {"formula": "Bi14O20(SO4)", "space_group": "Cm", "share_of_atoms": 0.26, "formation_energy_eV_per_atom": -1.432, "structure_is_from": "the Materials Project"}], "energy_above_that_mixture_meV_per_atom": -15}, "measured": ["Measured: volume 14.26 Å³/atom (293 K, diffraction)."], "structure": {"cell": {"a": 15.323, "b": 5.596, "c": 11.209, "beta": 131.03}, "sites": [["Bi", "4c", 0.0212, -0.005, 0.6934], ["Bi", "4c", 0.1541, 0.5, 0.6459], ["Bi", "4c", 0.1601, 0.5781, 0.994], ["Co", "2a", 0, 0.024, 0], ["S", "4c", 0.1496, 0.4608, 0.2885], ["O", "2b", 0, 0.2698, 0.5], ["O", "2b", 0, 0.7503, 0.5], ["O", "4c", 0.0695, 0.4877, 0.3196], ["O", "4c", 0.0911, 0.9278, 0.9465], ["O", "4c", 0.1186, 0.2372, 0.1944], ["O", "4c", 0.1324, 0.6677, 0.1909], ["O", "4c", 0.163, 0.7271, 0.8129], ["O", "4c", 0.1727, 0.2308, 0.8156], ["O", "4c", 0.2294, 0.9447, 0.5661]], "relaxed_in": "r²SCAN+U (U = 2.3 eV on Co)", "before_relaxation": {"source": "a calculated one from the Materials Project", "space_group": "C2", "cell": {"a": 15.572, "b": 5.686, "c": 11.373, "beta": 131.34}, "sites": [["Bi", "4c", 0.0214, 0, 0.6924], ["Bi", "4c", 0.154, 0.5031, 0.6477], ["Bi", "4c", 0.1605, 0.5822, 0.9918], ["Co", "2a", 0, 0.0259, 0], ["S", "4c", 0.152, 0.4497, 0.2865], ["O", "2b", 0, 0.2673, 0.5], ["O", "2b", 0, 0.7478, 0.5], ["O", "4c", 0.0705, 0.4765, 0.3136], ["O", "4c", 0.0853, 0.9282, 0.9401], ["O", "4c", 0.1236, 0.2255, 0.1951], ["O", "4c", 0.1357, 0.6535, 0.1891], ["O", "4c", 0.1659, 0.7387, 0.8143], ["O", "4c", 0.1715, 0.2433, 0.819], ["O", "4c", 0.2281, 0.935, 0.5664]]}}, "notes_on_the_results": {"notes": ["DFT reaches this structure both by itself and after a learned potential has taken the relaxation's first steps. No distortion of lower symmetry was looked for, except any that an order of spins or orbitals brings, so the crystal may be unstable against one.", "Another state ties with parallel spins, which are shown by convention.", "The lowest orders that were compared lie within 1 meV per magnetic atom of each other, so in this method the crystal would order only below about 10 K, if at all, unless other pairs of spins couple more strongly.", "The formation energy is relative to rhombohedral Bi, Co's fitted energy, orthorhombic S₈ and O₂'s fitted energy.", "The relaxed crystal is itself among the listed phases, and the Materials Project or the COD lists a sample in its space group.", "The magnetic order is undecided, since the lowest states are too close to rank with confidence.", "Occupations of the d shells' natural orbitals, out of 1 for each spin, with U = 2.3 eV on Co: Co, majority 1.00 × 4, 0.98 and minority 0.99 × 2, 0.12, 0.09, 0.05.", "The electrons with a U may settle in several states, and this is the lowest that a search found in this cell.", "The band gap is indirect, from the zone-boundary point k = (1, 0, −0.5) to a point near k = (0.33, 0, −0.17). At their nearest, the two edges' k-points lie 0.27 Å⁻¹ apart. Both edges of the gap belong to the minority spin. The least direct gap within one spin lies at a point near k = (0.64, 0, −0.33). Here k is in the reciprocal axes of the conventional cell."]}, "run_times": {"relaxation_and_ground_state": ["The learned potential PET-OMat, first guess at the structure, which DFT may not use (25 atoms): 9 s on 4 vCPUs (Intel Xeon).", "r²SCAN+U single point, 10 runs (25 atoms, 24 k-points): from 34 s (spin-polarised, light settings) to 65 s (spin-polarised) on 4 vCPUs (AMD EPYC), summing to 8.3 min.", "r²SCAN+U single point, 7 runs (spin-polarised): from 21 s (50 atoms, 12 k-points, light settings) to 6.2 min (50 atoms, 72 k-points) on 16 vCPUs (AMD EPYC), summing to 12 min.", "r²SCAN+U search for the lowest filling of the orbitals, 3 runs (25 atoms, 12 k-points, spin-polarised, light settings): 32 to 51 s each on 4 vCPUs (AMD EPYC), summing to 2.2 min.", "r²SCAN+U relaxation, 2 runs (25 atoms, 24 k-points, spin-polarised): 2.2 min (8 steps) and 4.5 min (16 steps) on 16 vCPUs (AMD EPYC).", "r²SCAN+U single point with band energies, 3 runs (25 atoms, 144 k-points, spin-polarised): from 80 s (bands at 10 k-points) to 2.0 min (bands at 66 k-points) on 16 vCPUs (AMD EPYC), summing to 4.7 min.", "r²SCAN+U+SOC single point with band energies, 2 runs (25 atoms, 24 k-points): 2.1 min (bands at 20 k-points) and 26 min (with a search for the band edges over many further k-points) on 16 vCPUs (AMD EPYC).", "Together these used 14 vCPU-hours."]}}